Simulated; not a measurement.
{"formula": "Sc4AuGeC", "space_group": "Cmcm", "property": "Mössbauer parameters", "of": {"nucleus": "197Au"}, "method": {"name": "r²SCAN", "program": "dft", "known_error": "Those of linear gold(I) were 11 to 38% too small, and those of square-planar gold(III) up to 1.9 mm/s off, most of all where the measured one is near zero."}, "notes": ["Spin–orbit coupling is left out, which can move the gradients at and beside Au. In our tests it moved some heavy elements' by next to nothing, and Bi's in Bi₂Se₃ by over half.", "The line was fitted to shifts from −1.47 to +2.45 mm/s, so one outside that range may be further off."], "structure": {"cell": {"a": 6.289, "b": 13.641, "c": 6.263}, "sites": [["Sc", "4c", 0, 0.0814, 0.25], ["Sc", "4c", 0, 0.4173, 0.25], ["Sc", "8d", 0.25, 0.25, 0], ["Au", "4c", 0, 0.8859, 0.25], ["Ge", "4c", 0, 0.6198, 0.25], ["C", "4c", 0, 0.2503, 0.25]], "relaxed_in": "r²SCAN", "starting_structure": "a calculated one from the Alexandria database"}, "values": {"sites": {"Au": {"isomer_shift_mm_per_s": null, "quadrupole_splitting_mm_per_s": 5.12, "Vzz_1e21_V_per_m2": 48.1, "asymmetry": 0.14, "Vzz_axis": "along b (towards a neighbouring Sc)"}}}, "ground_state": {"method": "r²SCAN", "program": "dft", "energy_above_hull_meV_per_atom": 81, "magnetic_order": "none"}, "notes_on_the_results": {"notes": ["The parameters are for atoms at rest. Velocities are for the γ ray of 77.3 keV. The splitting has the sign of eQVzz, for the ground level's tabulated quadrupole moment Q of +547 mb (Stone, IAEA, INDC(NDS)-0833, 2021).", "At Au the isomer shift comes out as +6.77 mm/s.", "By Löwdin's projections in the DFT code, Au's d orbitals hold 9.59 electrons, and dxy + dx²−y² − (dxz + dyz)/2 − dz² is +0.02, with z along the axis of Vzz. These counts move charge from anions to cations, so they compare only between sites with like neighbours, and to about 0.03 electron. A positive imbalance makes Vzz more positive, but uneven p orbitals, which aren't counted, often outweigh it.", "The isomer shift is against a source in Pt, from the density at the nucleus by a straight line that is fitted to the measured shifts of 12 sites. It misses those by nearly a fifth of their range, so the shift isn't given as a value."]}, "run_times": {"this_property": ["r²SCAN single point with electric field gradients (14 atoms, 720 k-points): 82 s on 4 vCPUs (Intel Xeon).", "r²SCAN single point with electric field gradients on a coarser k-mesh as a check (14 atoms, 320 k-points): 40 s on 4 vCPUs (Intel Xeon).", "r²SCAN single point (14 atoms, 320 k-points): 18 s on 16 vCPUs (Intel Xeon).", "Together these used 13 vCPU-minutes."]}}